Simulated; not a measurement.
{"formula": "Eu(SH)I", "space_group": "P6_3mc", "property": "Mössbauer parameters", "of": {"nucleus": "151Eu"}, "method": {"name": "r²SCAN+rVV10", "program": "dft", "known_error": "In our tests its isomer shifts missed 26 measured ones by 1.3 mm/s on average, of a range of 14."}, "notes": ["The parameters are for atoms at rest. Velocities are for the γ ray of 21.54 keV. The coupling is eQVzz, for the ground level's tabulated quadrupole moment Q of +903 mb (Stone, IAEA, INDC(NDS)-0833, 2021).", "The isomer shift is against EuF₃, from the density at the nucleus by a straight line that is fitted to the measured shifts of 26 sites. It spreads the shifts of Eu(II) about half as widely again as they are measured. For Eu(III) it has held only in oxides and a fluoride. Beside Cl and Br, r²SCAN left that ion partly divalent, and its shift 4 mm/s too low. We haven't compared this nucleus's calculated couplings with measured ones.", "Spin–orbit coupling is left out, which can move the gradients at and beside Eu and I. In our tests it moved some heavy elements' by next to nothing, and Bi's in Bi₂Se₃ by over half.", "The gradients are those of the magnetic state, whose order, uneven filling of the orbitals or slight distortion can give a site a gradient or an asymmetry that the structure's symmetry forbids.", "The remaining notes are on the crystal's structure and ground state.", "r²SCAN can make the volume of a compound of divalent Eu 5% too small.", "r²SCAN puts europium's filled 4f states too high, so the real gap may be much wider than r²SCAN's.", "With spin–orbit coupling a gap in r²SCAN+rVV10 is usually too narrow, so it needn't be nearer the real one than the gap without.", "r²SCAN+rVV10 can choose the wrong magnetic order, or give one to a crystal that really has none."], "structure": {"cell": {"a": 4.808, "c": 11.178}, "sites": [["Eu", "2b", "1/3", "2/3", 0], ["H", "2a", 0, 0, 0.1936], ["S", "2a", 0, 0, 0.0735], ["I", "2b", "1/3", "2/3", 0.3212]], "relaxed_in": "r²SCAN+rVV10", "starting_structure": "a calculated one, made by putting other elements into a structure from the Materials Project or the Crystallography Open Database and relaxing it with the learned potential PET-OMat"}, "values": {"sites": {"Eu": {"isomer_shift_mm_per_s": -13.1, "quadrupole_coupling_mm_per_s": 15.39, "Vzz_1e21_V_per_m2": 12.2, "asymmetry": 0, "Vzz_axis": "along c"}}}, "ground_state": {"method": "r²SCAN+rVV10", "program": "dft", "energy_above_hull_meV_per_atom": 31, "magnetic_order": "ferromagnetic"}, "notes_on_the_results": {"notes": ["No hyperfine field is given, since in our tests at Eu and Gd its contact part was 3 to 8 times the whole measured field."]}, "run_times": {"this_property": ["r²SCAN+rVV10 single point with electric field gradients (8 atoms, 256 k-points, spin-polarised): 1.8 min on 4 vCPUs (Intel Xeon)."]}}